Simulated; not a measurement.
{"formula": "MgPt3(SO4)6", "space_group": "R3", "property": "lattice thermal conductivity", "of": {"temperature_K": 300}, "method": {"name": "the phonons' Boltzmann equation with three-phonon, four-phonon and isotope scattering but none by spins, and wave-like tunnelling between branches, on forces from r²SCAN", "program": "The DFT code, and phono3py 4.13, with our own scripts for the force constants, the four-phonon rates and the isotopes' scattering", "known_error": "In our test of r²SCAN near 300 K on 44 crystals that are bonded in three dimensions, it lay typically 13% above single crystals' measured values and 50% above polycrystals', and one in ten was off by a factor of 2. None of those was a metal or a magnet, or held hydrogen. Our first tests had four-phonon rates from the quartic constants alone. With this record's method, on r²SCAN's or r²SCAN+rVV10's forces from the DFT code, 68 crystals' conductivities near 300 K lay a median of 12% above their measured values, and missed them by a factor of 1.3 on average. Most of those have no molecular ion."}, "notes": ["The crystal is taken as perfectly ordered, and any mixing of its elements on one kind of site, as in a solid solution, would usually lower the conductivity, and greatly if their masses differ widely.", "The conductivity is a mean over directions, for the perfect lattice as it is at 0 K, whether or not that survives to this temperature.", "The force constants were fitted to the forces in 88 randomly displaced supercells, with Born charges found by perturbation theory with PBEsol+U, on the crystal as relaxed in that, with a U of 2.5 eV on Pt.", "The forces are those of the ferromagnetic state that was calculated, at 0 K. Heat that the spins carry is left out, and so is their scattering of phonons. That scattering would lower the lattice's part, above all where the spins are disordered. In our test at 300 K, MnF₂, MnO and MnTe, and NiO and Fe₂O₃ with a U, came out at 0.7 to 1.4 times their measured conductivities, but Cr₂O₃ at 3.4 times.", "The strongest bonds set the cubic forces' share, which says little of a loosely held atom.", "The carriers' medians are weighted by the heat that each mode carries, and that of the free path needn't be the product of the other two. These medians follow whichever modes still carry the heat, so more scattering can raise them.", "Branches are counted from the lowest at each wavevector.", "The phonons' mesh has 225 wavevectors, and a listed mode's share of the heat is that of all its equivalent wavevectors together. The modes nearest Γ also stand for the longer waves that the mesh misses, so their shares, and those of the lowest frequencies, depend on the mesh.", "Tunnelling between branches is in the conductivity, and is left out of the shares of the heat and of the medians.", "An element's sites are numbered in the order in which the structure lists them.", "The heat capacity and the diffusivity too are the vibrations' alone.", "Wavevectors q are in the reciprocal axes of the conventional cell.", "The values leave out spin–orbit coupling.", "The remaining notes are on the crystal's structure and ground state.", "With spin–orbit coupling a gap in r²SCAN is usually too narrow, so it needn't be nearer the real one than the gap without.", "The magnetic orders were compared without spin–orbit coupling, which is strong on Pt, and can change which is lowest.", "r²SCAN can choose the wrong magnetic order, or give one to a crystal that really has none."], "caution": "The crystal's structure or ground state is in some doubt; see the notes after the results.", "structure": {"cell": {"a": 8.155, "c": 22.857}, "sites": [["Mg", "3a", 0, 0, 0.0006], ["Pt", "3a", 0, 0, 0.2002], ["Pt", "3a", 0, 0, 0.5154], ["Pt", "3a", 0, 0, 0.7141], ["S", "9b", 0.0312, 0.3636, 0.2716], ["S", "9b", 0.0318, 0.653, 0.7766], ["O", "9b", 0.0285, 0.8113, 0.056], ["O", "9b", 0.059, 0.2196, 0.9413], ["O", "9b", 0.1006, 0.2416, 0.5611], ["O", "9b", 0.1013, 0.5342, 0.9184], ["O", "9b", 0.1204, 0.433, 0.328], ["O", "9b", 0.1596, 0.7335, 0.4396], ["O", "9b", 0.1837, 0.7585, 0.8229], ["O", "9b", 0.2143, 0.7799, 0.1296]], "relaxed_in": "r²SCAN", "starting_structure": "a guess, made by putting other elements into another crystal's structure, and relaxing or resizing it with learned potentials"}, "values": {"conductivity_W_per_m_K": 1.3, "conductivity_by_axis_W_per_m_K": {"a": 1.3, "b": 1.3, "c": 1.1}, "isotopically_pure_conductivity_W_per_m_K": 1.3, "conductivity_in_100_nm_grains_W_per_m_K": 1.0, "conductivity_by_axis_within_one_100_nm_grain_W_per_m_K": {"a": 1.1, "b": 1.1, "c": 0.95}, "frequency_below_which_heat_is_carried_in_100_nm_grains_cm-1": {"50%": 41, "90%": 141}, "percent_of_heat_by_the_lowest_three_branches_in_100_nm_grains": 77, "lattice_thermal_diffusivity_mm2_per_s": 0.62, "isochoric_heat_capacity_MJ_per_m3_K": 2.06, "heat_carriers": {"median_free_path_nm": null, "median_speed_km_per_s": 2.5, "median_lifetime_ps": null, "percent_of_heat_capacity_that_carries_half_the_heat": null}, "frequency_below_which_heat_is_carried_cm-1": {"50%": 39, "90%": 115}, "percent_of_heat_by_frequency_cm-1": {"0 to 25": 14, "25 to 50": 64, "50 to 75": 8, "75 to 100": 3, "100 to 125": 3, "125 to 150": 2, "150 to 175": 1, "175 to 200": 1, "200 to 225": 1, "over 225": 5}, "percent_of_heat_by_branch": {"1": 25, "2": 37, "3": 21, "4": 1, "5": 1, "6": 1, "7 to 102": 14}, "modes_that_carry_the_most_heat": [{"branch": 2, "at": "q = (0, 1/5, 1/3)", "equivalent_wavevectors": 6, "frequency_cm-1": 28, "speed_km_per_s": 2.6, "lifetime_ps": null, "percent_of_heat": null}, {"branch": 3, "at": "q = (1/5, 0, 0)", "equivalent_wavevectors": 6, "frequency_cm-1": 41, "speed_km_per_s": 3.9, "lifetime_ps": null, "percent_of_heat": null}, {"branch": 1, "at": "q = (1/5, 0, 0)", "equivalent_wavevectors": 6, "frequency_cm-1": 26, "speed_km_per_s": 2.6, "lifetime_ps": null, "percent_of_heat": null}, {"branch": 2, "at": "q = (1/5, 0, 0)", "equivalent_wavevectors": 6, "frequency_cm-1": 26, "speed_km_per_s": 2.5, "lifetime_ps": null, "percent_of_heat": null}, {"branch": 1, "at": "q = (0, 1/5, 1/3)", "equivalent_wavevectors": 6, "frequency_cm-1": 24, "speed_km_per_s": 2.4, "lifetime_ps": null, "percent_of_heat": null}, {"branch": 2, "at": "q = (1/5, 0, 1/3)", "equivalent_wavevectors": 6, "frequency_cm-1": 30, "speed_km_per_s": 2.8, "lifetime_ps": null, "percent_of_heat": null}, {"branch": 3, "at": "q = (1/5, 0, 1/3)", "equivalent_wavevectors": 6, "frequency_cm-1": 45, "speed_km_per_s": 3.5, "lifetime_ps": null, "percent_of_heat": null}, {"branch": 2, "at": "q = (0, 1/5, 2/3)", "equivalent_wavevectors": 6, "frequency_cm-1": 36, "speed_km_per_s": 2.5, "lifetime_ps": null, "percent_of_heat": null}], "heat_capacity_weighted_anharmonic_linewidth_percent_of_frequency": 2.5, "cubic_forces_at_classical_thermal_displacements_percent_of_harmonic": 13, "four_phonon_percent_of_heat_carrying_phonons_scattering": 11, "tunnelling_percent_of_conductivity": 25}, "ground_state": {"method": "r²SCAN", "program": "dft", "energy_above_hull_meV_per_atom": 16, "magnetic_order": "ferromagnetic", "kind_of_order_is_decided_in_this_method": false}, "notes_on_the_results": {"notes": ["The isotopes' scattering is by Tamura's formula, with each atom's density of modes from our own sum over 9,803 wavevectors, in place of phono3py's widths.", "The four-phonon rates are our own sum of the golden rule. Beside the quartic constants, their amplitude has the cubic ones in second order, which cancel much of the quartic term where stiff bonds swing.", "Resonances, which the three-phonon rates already count, are subtracted from the four-phonon ones, and a rate that then falls below zero is set to zero.", "The mean conductivity may not be converged, since in the relaxation-time approximation it changes by 20% between a coarser mesh of phonons and this one.", "The conductivity along c may not be converged, since the mesh of phonons has no more wavevectors along c than the coarser one that checks it.", "The values along a and b are rough, since in the relaxation-time approximation they change by 27% between a coarser mesh of phonons and this one.", "In a piezoelectric crystal single modes' lifetimes are sensitive to the dynamical quadrupoles, which are left out. So the listed modes have no lifetimes or shares of the heat, and only the speed is given for the carriers.", "The conductivity would be 10% higher without four-phonon scattering, and unchanged in the relaxation-time approximation.", "Our own correction for the longest sound waves, which phono3py's mesh samples poorly, gives 16% of the conductivity.", "The grains' walls are taken to scatter every phonon. The conductivity in grains includes 0.32 W/(m K) of tunnelling, which was calculated again with the walls' scattering added to the modes' widths. The values by axis within one grain include tunnelling.", "Tunnelling isn't calculated again for the mean values without four-phonon scattering and with one isotope of each element, but is held at 0.31 W/(m K).", "By the fitted force constants, the lowest optical mode at Γ is 74 cm⁻¹, with 50% of its kinetic energy on O (15% on O5 and 13% on O3) and 43% on Pt (34% on Pt3); and the lowest mode of the waves that double the cell, at q = (1/2, 0, 1/2), is 43 cm⁻¹, with 48% of its kinetic energy on O (17% on O5), 39% on Pt (17% on Pt3 and 15% on Pt1) and 12% on S. A mode can be low because its atoms are heavy, so these shares needn't show which atom is held most loosely.", "A separate calculation of its harmonic spectrum, by frozen waves, found no imaginary mode at its own wavevectors.", "The remaining notes are on the crystal's structure and ground state.", "The magnetic order is undecided, since the lowest states are too close to rank with confidence. The spins lie 8.2 Å or more apart and hardly couple, so they would be paramagnetic at all but the lowest temperatures.", "Without a U, the gap in r²SCAN of a compound with moments on an open d shell can be several times too narrow."]}, "run_times": {"this_property": ["Drawing of randomly displaced supercells: 6 s on 4 vCPUs (AMD EPYC).", "r²SCAN single point, 96 runs (spin-polarised): from 31 s (102 atoms, 4 k-points) to 5.0 min (170 atoms, 12 k-points) on 16 vCPUs, summing to 2.6 h.", "PBEsol+U single point (34 atoms, 25 k-points, spin-polarised): 33 s on 4 vCPUs (Intel Xeon).", "PBEsol+U single point (34 atoms, 98 k-points, spin-polarised): 29 s on 16 vCPUs (Intel Xeon).", "PBEsol+U relaxation (34 atoms, 25 k-points, spin-polarised, 8 steps): 27 s on 16 vCPUs (Intel Xeon).", "PBEsol+U single point with band energies, 2 runs (34 atoms, 98 k-points, spin-polarised): 74 s (bands at 47 k-points) and 2.8 min (bands at 45 k-points) on 16 vCPUs (Intel Xeon).", "PBEsol+U DFPT permittivity and Born charges with their ground state (34 atoms, 4×4×4 k-mesh, further k-points of its own for the field's response, spin-polarised): 5.5 min on 16 vCPUs (Intel Xeon).", "phono3py and our own script, phonon Boltzmann transport with three-phonon scattering and randomly sampled four-phonon processes, after a fit of force constants to given forces (34 atoms, 225 three-phonon q-points): 29 min on 16 vCPUs (Intel Xeon).", "Together these used 52 vCPU-hours."]}}